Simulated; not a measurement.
{"formula": "IrAs2", "space_group": "P2_1/c", "property": "the gap and the moments in HISS, a hybrid with two range separations", "method": {"name": "a middle-range hybrid, starting from the crystal as relaxed in r²SCAN", "program": "dft", "run_in": "HISS", "in_general": "HISS has exact exchange only at middle range (Lucero et al., 2012). Spin–orbit coupling and zero-point motion are left out. Allowing for those, in our tests it usually beat HSE06 in main-group semiconductors above 1.5 eV (tetrahedral ones mostly within 0.3), copper and silver halides, and wide-gap ionic crystals, though there it stays too narrow. Narrower gaps were too wide, and transition-metal oxides' by up to 3 eV. The DFT code gives the levels and the moments, and our own scripts find the band edges among them.", "caveats": ["The authors of HISS fitted its three parameters partly to the band gaps of a small set of solids, and this crystal may have been among them."]}, "notes": ["The DFT code calculated the crystal as relaxed in r²SCAN, with no atom moved, in HISS, which has exact exchange only at middle range, on PBE: at most 36%, where two electrons are 0.8 Å apart, and none where they meet or are far apart."], "values": {"band_gap_by_HISS_in_eV": 1.5, "excess_of_the_least_direct_gap_over_the_band_gap_by_HISS_in_eV": 0.42}, "structure": {"cell": {"a": 6.09, "b": 6.097, "c": 6.189, "beta": 112.89}, "sites": [["Ir", "4e", 0.2275, 0.0004, 0.2085], ["As", "4e", 0.1616, 0.1291, 0.8161], ["As", "4e", 0.3456, 0.6256, 0.1265]], "relaxed_in": "r²SCAN", "starting_structure": "a measured one from the Crystallography Open Database"}, "notes_on_the_results": {"notes": ["Band gap (HISS): 1.50 eV, indirect, from a point near k = (0.43, 0.49, −0.54) to Γ. The least direct gap is 1.92 eV, at the zone-boundary point k = (0.5, 0, 0). r²SCAN's own gap is 0.91 eV, from the zone-boundary point k = (0.5, 0, 0) to Γ, and its least direct gap is 1.20 eV. Here k is in the reciprocal axes of the conventional cell."]}, "run_times": {"this_calculation": ["HISS single point with band energies (12 atoms, 72 k-points, bands at 8 k-points): 3.4 min on 16 vCPUs (Intel Xeon)."]}}